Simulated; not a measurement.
{"formula": "FeIn(BO3)2", "space_group": "R-3", "property": "surface energy and band edges", "of": {"face": "(0 1 -1 2)", "termination": "half a plane of O, with half a plane of B2O2 at 1.11 Å, half a plane of O at 2.09 Å and FeIn at 2.85 Å beneath it as cut"}, "method": {"name": "r²SCAN+U (U = 2.5 eV on Fe) on a slab, with HSE06 for the band edges that are marked so", "program": "dft", "known_error": "Magnets with a gap are untested, and on ten faces of other crystals ionisation energies were on average 0.8 eV too low in r²SCAN and 0.4 eV off in HSE06, and up to 1.7 and 1.1 too low. No slab in those tests had a U."}, "notes": ["The slab was started in the crystal's magnetic order, and no other was tried at the face.", "The band edges are the crystal's own, and leave out the face's states in the gap.", "The moments are sizes, for each element's outermost atoms, however deep those lie. Each is within a sphere whose radius is about 0.4 of its atom's shortest bond, so a change in that bond at the face changes the value by that alone.", "The cut isn't flat, but goes round some atoms.", "The cut breaks 14.8 In–O (2.18 Å) and 7.4 Fe–O (2.03 Å) bonds per nm², for the two new faces together.", "With a U, the d or f electrons at a face may have several states, and no other was sought.", "The slab is bare and stoichiometric. A learned potential (PET-OMat) chose its cut and starting positions, from which r²SCAN+U relaxed it, with its middle held. A reconstruction may have been missed.", "The remaining notes are on the crystal's structure and ground state.", "In our tests on oxides, the gap in r²SCAN with a U missed measured ones by 0.5 eV on average, and was about as often too wide as too narrow.", "r²SCAN+U can choose the wrong magnetic order, or give one to a crystal that really has none."], "caution": "Some of these results are doubtful; see the notes after them.", "values": {"surface_energy_J_per_m2": 1.06, "ionisation_energy_eV": 7.9, "electron_affinity_eV": 5.28, "ionisation_energy_hse06_eV": 8.71, "electron_affinity_hse06_eV": 4.99, "gap_at_face_eV": 2.47, "filled_surface_states_above_valence_top_eV": 0.15, "tensile_surface_stress_averaged_over_directions_N_per_m": 1.2, "outer_atoms_move_out_from_slab_middle_A": {"O": -1.82}, "moment_within_spheres_of_topmost_atoms_μB": {"Fe": 3.9}, "their_moment_within_spheres_in_the_crystal_μB": {"Fe": 4.08}}, "structure": {"cell": {"a": 4.74, "c": 15.019}, "sites": [["Fe", "3a", 0, 0, 0], ["In", "3b", 0, 0, 0.5], ["B", "6c", 0, 0, 0.2541], ["O", "18f", 0.0162, 0.2981, 0.7468]], "relaxed_in": "r²SCAN+U (U = 2.5 eV on Fe)", "starting_structure": "a calculated one, made by putting other elements into a structure from the Materials Project or the Crystallography Open Database and relaxing it with the learned potential PET-OMat", "slab": {"atoms": 60, "thickness_A": 21.6, "surface_cell": {"a": 4.74, "b": 5.71, "gamma": 90.0}}}, "ground_state": {"method": "r²SCAN+U", "program": "dft", "energy_above_hull_meV_per_atom": 3, "magnetic_order": "antiferromagnetic"}, "notes_on_the_results": {"notes": ["Relaxing moves O atoms by up to 2.1 Å, so the values are of a face that has rearranged, and may no longer end as it was cut.", "Another cut of this face gives 1.06 J/m²."]}, "run_times": {"this_property": ["The learned potential PET-OMat, first guess at the structure, which DFT may not use (20 atoms): 9 s on 4 vCPUs (Intel Xeon).", "The learned potential PET-OMat, screening and relaxations of candidate slabs, 4 runs: from 1.9 min (at most 96 atoms, 1 face) to 11 min (at most 200 atoms, 5 faces) on 16 vCPUs, summing to 18 min.", "r²SCAN+U relaxation in a fixed cell (40 atoms, 12 k-points, spin-polarised, cell with vacuum, 5 steps): 5 s on one H100 GPU.", "r²SCAN+U relaxation in a fixed cell, 7 runs (spin-polarised, cell with vacuum): from 21 s (40 atoms, 12 k-points, 5 steps) to 2.3 min (100 atoms, 6 k-points, 5 steps) on 16 vCPUs, summing to 9.1 min.", "r²SCAN+U single point, 3 runs (spin-polarised): from 15 s (20 atoms, 80 k-points) to 74 s (40 atoms, 15 k-points, cell with vacuum) on 4 vCPUs, summing to 2.0 min.", "r²SCAN+U single point, 12 runs (spin-polarised): from 9 s (20 atoms, 63 k-points) to 2.5 min (100 atoms, 9 k-points, cell with vacuum) on 16 vCPUs, summing to 8.6 min.", "r²SCAN+U single point with band energies, 5 runs (spin-polarised): from 8 s (20 atoms, 48 k-points, bands at 1 k-point) to 7.2 min (100 atoms, 9 k-points, bands at 20 k-points, cell with vacuum) on 16 vCPUs, summing to 15 min.", "HSE06 single point with band energies (20 atoms, 48 k-points, bands at 1 k-point, spin-polarised): 44 s on 16 vCPUs (Intel Xeon).", "HSE06 single point, 4 runs (spin-polarised, cell with vacuum): from 48 s (40 atoms, 6 k-points) to 2.2 min (40 atoms, 9 k-points) on 16 vCPUs, summing to 6.0 min.", "Together these used 16 vCPU-hours and 5 s of an H100.", "These runs were for 4 cuts of its faces together."]}}